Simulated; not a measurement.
{"formula": "MnCr2TeO8", "space_group": "Cmmm", "property": "magnetic ordering temperature, exchange couplings and magnons", "method": {"name": "r²SCAN+U (U = 1.7 eV on Mn and 1 eV on Cr) fit to collinear orders' energies, with a classical Monte Carlo", "program": "The DFT code and UppASD 6.0.2", "known_error": "On oxides and fluorides with a U it was mostly too low, and came within a quarter of the measured ordering temperature for 7 of 9 in our first test but only 1 of 11 in a second, where it gave 0.1 to 2 times the measured one, and it was far too high for a ferromagnetic iodide."}, "notes": ["These values belong to the calculated collinear order, which may well not be the real one, and another order would have others.", "The couplings are from the energies of collinear orders, with the relaxed crystal held. 25 runs were made, in cells of up to 24 atoms. The k-meshes have 75 to 150 points.", "The model leaves out anisotropy, which can hold a collinear order against a small gain.", "The Curie–Weiss temperature is much rougher than an ordering temperature, and can have the wrong sign where couplings compete.", "A coupling's neighbours are the number of such pairs that an atom of its first site has, on average.", "With the same couplings, quantum spins S would have mean-field and Curie–Weiss temperatures (S + 1)/S times as large as these classical ones.", "With a U the couplings and magnons may still be too strong. Classical spins order too low, which can hide that in the temperature.", "The values leave out spin–orbit coupling.", "The remaining notes are on the crystal's structure and ground state.", "In our tests on oxides, the gap in r²SCAN with a U missed measured ones by 0.5 eV on average, and was about as often too wide as too narrow.", "r²SCAN+U can choose the wrong magnetic order, or give one to a crystal that really has none."], "caution": "Some of these results are doubtful; see the notes after them.", "values": {"neel_temperature_K": null, "mean_field_temperature_K": null, "curie_weiss_temperature_K": -118, "model_keeps_the_order": false, "magnon_bandwidth_meV": null, "mean_spins_with_what_they_induce_μB": {"Mn": 3.0, "Cr": 3.0}, "chief_couplings": [{"pair": "Cr–Cr", "distance_Å": 2.88, "neighbours": 1, "spins": "parallel", "J_meV": -19.5}, {"pair": "Cr–Cr", "distance_Å": 3.11, "neighbours": 1, "spins": "parallel", "J_meV": 1.0}, {"pair": "Cr–Cr", "distance_Å": 4.51, "neighbours": 4, "spins": "opposed", "J_meV": -0.45}, {"pair": "Cr–Cr", "distance_Å": 5.35, "neighbours": 4, "spins": "opposed", "J_meV": 0.16}, {"pair": "Cr–Cr", "distance_Å": 5.99, "neighbours": 2, "spins": "parallel", "J_meV": 0.03}, {"pair": "Cr–Cr", "distance_Å": 6.29, "neighbours": 2, "spins": "parallel", "J_meV": -0.9}, {"pair": "Cr–Cr", "distance_Å": 6.92, "neighbours": 2, "spins": "parallel", "J_meV": -0.09}, {"pair": "Cr–Cr", "distance_Å": 7.01, "neighbours": 2, "spins": "parallel", "J_meV": 0.05}, {"pair": "Mn–Cr", "distance_Å": 3.46, "neighbours": 4, "spins": "opposed", "J_meV": -10.8}, {"pair": "Mn–Cr", "distance_Å": 3.54, "neighbours": 4, "spins": "parallel", "J_meV": 4.2}, {"pair": "Mn–Cr", "distance_Å": 5.53, "neighbours": 4, "spins": "opposed", "J_meV": 0.01}, {"pair": "Mn–Cr", "distance_Å": 5.58, "neighbours": 4, "spins": "parallel", "J_meV": 0.6}, {"pair": "Mn–Mn", "distance_Å": 4.51, "neighbours": 4, "spins": "opposed", "J_meV": 0.32}, {"pair": "Mn–Mn", "distance_Å": 5.99, "neighbours": 2, "spins": "parallel", "J_meV": 0.25}, {"pair": "Mn–Mn", "distance_Å": 6.29, "neighbours": 2, "spins": "parallel", "J_meV": -1.4}]}, "structure": {"cell": {"a": 6.288, "b": 6.47, "c": 5.986}, "sites": [["Mn", "2a", 0, 0, 0], ["Cr", "4l", 0, 0.5, 0.2406], ["Te", "2d", 0, 0, 0.5], ["O", "4g", 0.2971, 0, 0], ["O", "4h", 0.302, 0, 0.5], ["O", "8n", 0, 0.1908, 0.2499]], "relaxed_in": "r²SCAN+U (U = 1.7 eV on Mn and 1 eV on Cr)", "starting_structure": "a calculated one from the Alexandria database"}, "ground_state": {"method": "r²SCAN+U", "program": "dft", "energy_above_hull_meV_per_atom": 36, "magnetic_order": "antiferromagnetic"}, "notes_on_the_results": {"notes": ["They are fitted to E = −Σ J e·e over pairs of unit vectors, so a positive J favours parallel spins. There are 16 couplings, out to 7.0 Å, which take in those of longer bonds. Of the couplings, 1 is too small to tell from none, and taken as none. The fit has no separate term for 2 bonds within that reach, the shortest at 6.47 Å, so their couplings are either missing or taken in by others. The fit misses the energies by 0.02 meV per spin, where those energies span 41 meV per spin.", "All of one atom's couplings add up to: Mn +58.6, Cr +11.9 meV. In such a sum each counts as positive where it favours this order. In the model, parallel spins lie 29 meV per spin above this order, with the structure held.", "Cooled in UppASD, the model ends in a spiral or canted state, 0.89 meV per spin below this order. That gain is 6.1% of the cooled state's energy. In that state the Cr–Cr pairs at 2.88 Å that are parallel in this order have a mean cosine of +0.12, and the Mn–Cr pairs at 3.46 Å that are opposed in this order have a mean cosine of −0.75.", "In a classical Monte Carlo (UppASD) the cooled state orders at 67 K, against 129 K in mean field. Since that state isn't the collinear order that was calculated, neither of its temperatures is given as a value.", "The remaining notes are on the crystal's structure and ground state.", "In rougher runs, whose k-points may differ, another magnetic order lies only 1.5 meV per Mn or Cr atom above the one that is given, and has a gap in r²SCAN+U that is about 0.3 eV wider."]}, "run_times": {"this_property": ["r²SCAN+U single point, 17 runs (24 atoms, spin-polarised): from 10 s (96 k-points) to 24 s (80 k-points) on 16 vCPUs (AMD EPYC), summing to 4.4 min.", "r²SCAN+U single point, 8 runs (spin-polarised): from 19 s (12 atoms, 150 k-points) to 35 s (24 atoms, 75 k-points) on 4 vCPUs (AMD EPYC), summing to 3.5 min.", "UppASD, classical Heisenberg Monte Carlo temperature scan with the model's ground state (6 spins and 76 couplings per cell, supercells of some thousands of spins): 25 s on 16 vCPUs (Intel Xeon).", "Together these used 91 vCPU-minutes."]}}